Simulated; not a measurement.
{"formula": "Nb3Rh2Ir3", "space_group": "Immm", "property": "plasma frequency and Fermi velocity", "method": {"name": "r²SCAN", "program": "The DFT code and BoltzTraP2 26.3.1", "known_error": "In our tests on 28 metals, its plasma frequencies missed the measured ones by 13% in the median and were mostly too high, most of all in the magnets Fe and FeSn, at 1.7 and 2.6 times the measured."}, "notes": ["BoltzTraP2 interpolated the bands from 4730 irreducible k-points. The sums over the Fermi surface are at 300 K, without spin–orbit coupling. The plasma frequency is Drude's, unscreened. All electrons are taken to have one mean free path λ, which isn't calculated. Correlations that make electrons heavier are left out.", "These are the figures of the magnetic order that is given, and can change much with that order."], "caution": "The crystal's structure or ground state is in some doubt; see the notes after the results.", "values": {"plasma_frequency_eV": 4.15, "rms_fermi_velocity_1e5_m_per_s": 3.72, "resistivity_times_mean_free_path_1e-16_ohm_m2": 12.1, "lowest_plasma_frequency_eV": 3.49, "highest_plasma_frequency_eV": 4.78, "resistivity_times_mean_free_path_along_best_axis_1e-16_ohm_m2": 9.34, "resistivity_times_mean_free_path_along_worst_axis_1e-16_ohm_m2": 16.1}, "structure": {"cell": {"a": 3.851, "b": 3.937, "c": 16.162}, "sites": [["Nb", "2a", 0, 0, 0], ["Nb", "4j", 0.5, 0, 0.3663], ["Rh", "4i", 0, 0, 0.25], ["Ir", "2c", 0.5, 0.5, 0], ["Ir", "4j", 0.5, 0, 0.1259]], "relaxed_in": "r²SCAN", "starting_structure": "a calculated one from the Alexandria database"}, "ground_state": {"method": "r²SCAN", "program": "dft", "energy_above_hull_meV_per_atom": 62, "magnetic_order": "antiferromagnetic", "kind_of_order_is_decided_in_this_method": false}, "notes_on_the_results": {"notes": ["The plasma frequency is 4.78 eV along a, 4.08 along b and 3.49 along c, with a root mean square of 4.15. On their own k-mesh, these sums have 0.73 states per eV and atom at the Fermi level.", "The resistivity times λ is 9.34 × 10⁻¹⁶ Ω m² along a, 12.7 along b and 16.1 along c, with a harmonic mean of 12.1.", "The remaining notes are on the crystal's structure and ground state.", "The magnetic order is undecided, since the lowest states are too close to rank with confidence. DFT often gives a metal weak moments that the real one lacks, so this one's may not be real."]}, "run_times": {"this_property": ["r²SCAN single point with band energies, 28 runs (16 atoms, 400 k-points, spin-polarised): from 40 s (bands at 338 k-points) to 3.6 min (bands at 320 k-points) on 16 vCPUs, summing to 45 min.", "BoltzTraP2, band interpolation and Boltzmann transport, 4 runs (16 atoms, 26 bands): from 7 s (82 irreducible k-points) to 35 s (1,968 irreducible k-points) on 4 vCPUs (AMD EPYC), summing to 60 s.", "BoltzTraP2, band interpolation and Boltzmann transport (16 atoms, 26 bands, 4,730 irreducible k-points): 63 s on 32 vCPUs (AMD EPYC).", "Together these used 13 vCPU-hours."]}}